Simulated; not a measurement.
{"formula": "AgTaP2O6(P2O7)", "space_group": "P2_12_12_1", "property": "refractive index and optical absorption", "method": {"name": "r²SCAN by independent particles, moved to HSE06's gap, without excitons, local fields, phonons or spin–orbit coupling", "program": "dft", "known_error": "In our tests on 54 crystals with direct gaps over 1.2 eV, it missed the refractive index measured below the gap by 3% on average, while Abbe numbers were about a quarter too high, and absorption near the edge was often only half the measured."}, "notes": ["The onsets share the error of HSE06's gap. In our tests on 25 oxides of early transition metals to which it gave 2 to 4 eV, HSE06 missed the measured gap, mostly an edge of absorption, by 0.4 eV on average, and was usually too wide.", "The remaining notes are on the crystal's structure and ground state.", "r²SCAN puts Cu's and Ag's filled d levels too high, so such a compound's gap is typically 0.8 to 1.5 eV too narrow, and can close.", "With spin–orbit coupling a gap in r²SCAN is usually too narrow, so it needn't be nearer the real one than the gap without."], "caution": "Some of these results are doubtful; see the notes after them.", "structure": {"cell": {"a": 7.098, "b": 8.304, "c": 17.458}, "sites": [["Ag", "4a", 0.2084, 0.2131, 0.4794], ["Ta", "4a", 0.2293, 0.777, 0.7144], ["P", "4a", 0.0651, 0.808, 0.4249], ["P", "4a", 0.0866, 0.3975, 0.9246], ["P", "4a", 0.0993, 0.4002, 0.6611], ["P", "4a", 0.0995, 0.8465, 0.1711], ["O", "4a", 0.0066, 0.2805, 0.9893], ["O", "4a", 0.0147, 0.8413, 0.6476], ["O", "4a", 0.0733, 0.5694, 0.9426], ["O", "4a", 0.0766, 0.3008, 0.2818], ["O", "4a", 0.0708, 0.8527, 0.0878], ["O", "4a", 0.0825, 0.8274, 0.8043], ["O", "4a", 0.1063, 0.2673, 0.1239], ["O", "4a", 0.1073, 0.4109, 0.5775], ["O", "4a", 0.1301, 0.5595, 0.7053], ["O", "4a", 0.1593, 0.9622, 0.4118], ["O", "4a", 0.1749, 0.0024, 0.2085], ["O", "4a", 0.1995, 0.6556, 0.4149], ["O", "4a", 0.2426, 0.7118, 0.1989]], "relaxed_in": "r²SCAN", "starting_structure": "a measured one from the Crystallography Open Database"}, "values": {"refractive_index_at_long_wavelengths": 1.7, "electronic_permittivity": 2.89, "refractive_index_at_589_nm": 1.73, "refractive_index_at_589_nm_by_polarisation": {"along a": 1.71, "along b": 1.74, "along c": 1.74}, "birefringence_at_long_wavelengths": 0.025, "birefringence_at_589_nm": 0.028, "abbe_number": 33, "onset_of_direct_absorption_at_1_per_μm_eV": 3.74, "onset_above_band_gap_eV": 0.05, "onset_of_direct_absorption_at_10_per_μm_eV": 5.92, "direct_absorption_at_589_nm_per_μm": 0, "efficiency_of_an_ideal_solar_cell_0.5_μm_thick_by_direct_absorption_percent": 0.4}, "ground_state": {"method": "r²SCAN", "program": "dft", "energy_above_hull_meV_per_atom": 0, "magnetic_order": "none"}, "notes_on_the_results": {"notes": ["Every transition is moved up by 1.33 eV, which makes the least direct gap 3.69 eV, as in HSE06. That is also its band gap.", "The transition across r²SCAN's least direct gap, at Γ, is forbidden or nearly so: its Kane energy 2|p|²/m is under 0.01 eV. The first transition at that point whose mean Kane energy is 1 eV or more lies 2.69 eV higher.", "Up to 11 eV, the mean ε₂, smoothed, has peaks of 0.56 at 4.0 eV, 2.2 at 6.7 eV and 2.0 at 8.2 eV.", "Spin–orbit coupling, which is left out, narrows the least direct gap by 0.16 eV, and may move the onsets by as much.", "The remaining notes are on the crystal's structure and ground state.", "The ground state's band edges weren't searched for again with spin–orbit coupling, so its gap with that may be too wide."]}, "run_times": {"this_property": ["HSE06 single point with band energies (76 atoms, 9 k-points, bands at 8 k-points): 3.9 min on 32 vCPUs (AMD EPYC).", "r²SCAN single point with independent-particle optics, 2 runs (76 atoms, 18 k-points): 88 s (1 k-point for the optics, 126 empty bands) and 28 min (241 empty bands) on 16 vCPUs (AMD EPYC).", "Together these used 9.8 vCPU-hours."]}}